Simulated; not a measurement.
{"formula": "InSb2Se4Br", "space_group": "C2/m", "property": "relaxed structure and ground state", "method": {"name": "revTPSS", "program": "VASP 6.6.1", "in_general": "The crystal is relaxed with density functional theory in VASP, a plane-wave PAW code, using revTPSS, a meta-GGA functional, with spin. DFT starts from a learned potential's guess (PET-MAD or PET-OMat) where that lies near the starting structure, and from the starting structure too where the guess goes far. A few collinear magnetic orders are tried wherever a moment survives, and the relaxation keeps the starting symmetry unless such an order lowers it. All this is at 0 K, for perfectly ordered crystals, without zero-point energy, spin–orbit coupling, a Hubbard U or long-range dispersion forces. VASP gives the energies, forces and stresses, and our own optimiser moves the atoms and the cell, with the stress corrected for the finite cutoff.", "caveats": ["In our tests this functional took one or more elements, which it isn't run on, to energies that seem too low by over 0.1 eV per atom. A compound could do the same."]}, "structure": {"cell": {"a": 21.072, "b": 4.007, "c": 12.15, "beta": 119.46}, "sites": [["In", "4i", 0.1637, 0, 0.4363], ["Sb", "4i", 0.205, 0, 0.0952], ["Sb", "4i", 0.4526, 0, 0.222], ["Se", "4i", 0.0373, 0, 0.2118], ["Se", "4i", 0.1784, 0, 0.8606], ["Se", "4i", 0.287, 0, 0.6569], ["Se", "4i", 0.4004, 0, 0.9761], ["Br", "4i", 0.3954, 0, 0.4724]], "relaxed_in": "revTPSS", "starting_structure": "a measured one from the Crystallography Open Database", "before_relaxation": {"space_group": "C2/m", "cell": {"a": 20.772, "b": 4.002, "c": 11.939, "beta": 118.14}, "sites": [["In", "4i", 0.1627, 0, 0.44], ["Sb", "4i", 0.2023, 0, 0.092], ["Sb", "4i", 0.4529, 0, 0.2226], ["Se", "4i", 0.0384, 0, 0.2147], ["Se", "4i", 0.1798, 0, 0.859], ["Se", "4i", 0.2879, 0, 0.6554], ["Se", "4i", 0.4028, 0, 0.9772], ["Br", "4i", 0.3956, 0, 0.4654]]}}, "values": {"volume_Å3_per_atom": 27.91, "density_g_per_cm3": 5.61, "formation_energy_eV_per_atom": -0.457, "band_gap_eV": 1.16, "least_direct_gap_eV": 1.24, "magnetic_order": "none"}, "measured": ["Measured at an unlisted temperature: a = 20.772 Å, b = 4.002 Å, c = 11.939 Å and β = 118.14° (Wang and Hwu, Chemistry of Materials, 2007; COD 4001461). The relaxed volume is 2.1% larger. In the measured cell, the relaxed fractional coordinates put every atom within 0.09 Å of its measured place."], "notes_on_the_results": {"notes": ["Relaxed InSb₂Se₄Br: space group C2/m, 16 atoms in the primitive cell, 27.91 Å³ per atom, 5.61 g/cm³", "Neighbours: In has 4 Se (1 at 2.66, 1 at 2.72 and 2 at 2.74 Å) and 2 Br at 2.86 Å [InSe₄Br₂ octahedron]. Sb1 has 5 Se (1 at 2.62, 2 at 2.79 and 2 at 3.01 Å) [2 more Se at 3.55 Å]. Sb2 has 5 Se (1 at 2.63, 2 at 2.73 and 2 at 3.15 Å). Se1 has 1 In at 2.72 Å and 2 Sb at 2.73 Å. Se2 has 5 Sb (1 at 2.62, 2 at 3.01 and 2 at 3.15 Å). Se3 has 3 In (1 at 2.66 and 2 at 2.74 Å). Se4 has 3 Sb (1 at 2.63 and 2 at 2.79 Å). Br has 2 In at 2.86 Å (89° apart). The shortest Sb–Br distance is 3.51 Å and In–In 3.75 Å.", "The strongest bonds, judged by their lengths, form layers, and the shortest contact between those is Se–Se at 3.41 Å.", "Formation energy: −0.457 eV per atom, from tetragonal In (space group I4/mmm), rhombohedral Sb (space group R-3m), trigonal Se (space group P3_121) and solid Br₂ (space group Cmce).", "Magnetism: no moments survive from a start with parallel spins.", "Band gap (revTPSS): 1.16 eV, indirect, from a point near k = (0.5, 0, 0.11) to a point near k = (0.67, 0, −0.5). At their nearest, the two edges' k-points lie 0.26 Å⁻¹ apart. The least direct gap is 1.24 eV, at a point near k = (0.56, 0, 0). Here k is in the reciprocal axes of the conventional cell."]}, "run_times": {"this_calculation": ["VASP, revTPSS single point (16 atoms, 15 k-points, spin-polarised, light settings): 2.9 h on 4 vCPUs (AMD EPYC).", "The learned potential PET-OMat, finite-difference Hessian to precondition DFT's relaxation, 2 runs (16 atoms): 11 to 13 s each on 4 vCPUs (AMD EPYC).", "VASP, revTPSS relaxation, 2 runs (16 atoms): 14 min (15 k-points, 5 steps) and 27 min (48 k-points, 3 steps) on 16 vCPUs (AMD EPYC).", "VASP, revTPSS single point with band energies (16 atoms, 24 k-points, bands at 106 k-points): 22 min on 16 vCPUs (AMD EPYC).", "Together these used 28 vCPU-hours."]}}